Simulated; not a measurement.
{"formula": "MnAlB", "space_group": "C2/m", "property": "magnetic moments under pressure", "method": {"name": "r²SCAN, from cells of slightly less and more volume with the shape and atoms relaxed, at 0 K", "program": "dft", "known_error": "In our tests of r²SCAN on three strongly magnetic metals, the net moment's fall with pressure was within 12% of the measured one in two of them, but three times too small in YFe₂, and in 29 crystals whose d ln m/d ln V was 1 or more, another meta-GGA found no magnetic order in half, and typically differed by a factor of two in the rest."}, "caution": "The crystal's structure or ground state is in some doubt; see the notes after the results.", "values": {"log_moment_slope_with_log_volume": 10.5, "hydrostatic_bulk_modulus_GPa": 140}, "structure": {"cell": {"a": 7.552, "b": 2.95, "c": 5.612, "beta": 91.37}, "sites": [["Mn", "4i", 0.1464, 0, 0.1452], ["Al", "4i", 0.1428, 0, 0.6252], ["B", "4i", 0.4237, 0, 0.107]], "relaxed_in": "r²SCAN", "starting_structure": "a calculated one from the Alexandria database"}, "ground_state": {"method": "r²SCAN", "program": "dft", "energy_above_hull_meV_per_atom": 143, "magnetic_order": "antiferromagnetic"}, "notes_on_the_results": {"notes": ["With 2% less and more volume (steps of 0.02 in ln V), and the shape and atoms relaxed, in the same magnetic order, the pressure changes by +2.97 and −2.64 GPa, which is a bulk modulus of 140 GPa. Each 1% of volume changes a by 0.24%, b by 0.45% and c by 0.31%, and the angles too.", "The integral of the spin density's size, which is 0.36 μB per atom, changes by −22.18% when squeezed and by +19.89% when stretched, so d ln m/d ln V is 10.52.", "The remaining notes are on the crystal's structure and ground state.", "DFT often gives a metal weak moments that the real one lacks, so this one's may not be real.", "In its magnetic order, a distortion strains the crystal by up to 0.2%, which is averaged out in the structure that is given."]}, "run_times": {"this_property": ["r²SCAN relaxation in a fixed cell, 10 runs (12 atoms, 756 k-points, spin-polarised): from 21 s (1 step) to 50 s (5 steps) on 16 vCPUs (AMD EPYC), summing to 5.8 min."]}}